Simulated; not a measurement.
{"formula": "La6YAg5", "space_group": "Cmmm", "property": "Bader charges", "method": {"name": "r²SCAN, with Bader's analysis of the density", "program": "our DFT code", "known_error": "In our tests on over 100 crystals, our DFT code's and VASP's mean charges of an element differed by 0.01 e in the median, and by about 0.3 e at most, in perchlorates, where our DFT code's match a calculation with all the electrons."}, "notes": ["Sites are numbered by element in the order of the structure's list, and are given only where an element's atoms differ by 0.05 e or more.", "A Bader charge is not an oxidation state: in a salt it's usually smaller, and in an alloy it also counts how the atoms share the space.", "Our own script averages the atoms' charges, and gives any maximum of the density on a bond between two like atoms of a non-metal or metalloid to those atoms.", "Electrons between the atoms, as in an electride, count as an atom's unless the density has a maximum there."], "values": {"mean_charges_e": {"La": 1.1, "Y": 0.74, "Ag": -1.47}, "charges_of_unlike_sites_e": {"La1": 1.04, "La2": 1.13, "Ag1": -1.4, "Ag2": -1.71, "Ag3": -1.27}, "mean_basin_volumes_Å3": {"La": 26.4, "Y": 24.2, "Ag": 32.3}}, "structure": {"cell": {"a": 5.344, "b": 16.645, "c": 7.748}, "sites": [["La", "4k", 0, 0, 0.2786], ["La", "8n", 0, 0.322, 0.2452], ["Y", "2b", 0.5, 0, 0], ["Ag", "2c", 0.5, 0, 0.5], ["Ag", "4i", 0, 0.14, 0], ["Ag", "4j", 0, 0.1678, 0.5]], "relaxed_in": "r²SCAN", "starting_structure": "a calculated one from the Alexandria database"}, "ground_state": {"method": "r²SCAN", "program": "our DFT code", "energy_above_hull_meV_per_atom": 70, "magnetic_order": "none"}, "run_times": {"this_property": ["Our DFT code, r²SCAN single point with Bader charges (12 atoms, 270 k-points): 10 s on 16 vCPUs (AMD EPYC)."]}}